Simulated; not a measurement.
{"formula": "RbSn2VBr8", "space_group": "P-1", "property": "refractive index and optical absorption", "method": {"name": "r²SCAN+U+rVV10 by independent particles, moved to HSE06's gap, without excitons, local fields, phonons or spin–orbit coupling", "program": "dft", "known_error": "We have no test on magnets, and in our tests on 54 other crystals with direct gaps over 1.2 eV, it missed the refractive index measured below the gap by 3% on average."}, "notes": ["In a magnet one shift for all transitions is crude, and those within an ion's own shell, which colour many such crystals, are missing.", "HSE06 can hold up moments and open a false gap in a compound that is really a metal, as many with one d electron or a mixed valence are.", "The onsets share the error of HSE06's gap. In our tests on 44 magnetic insulators of 3d metals, HSE06 missed the measured gap, mostly an edge of absorption, by 0.7 eV on average, and was usually too wide.", "Coordinates of k are in the reciprocal axes of the conventional cell.", "The remaining notes are on the crystal's structure and ground state.", "In our tests on five chlorides and bromides, the gap in r²SCAN with a U was up to 1.5 eV too narrow.", "r²SCAN+U+rVV10 can choose the wrong magnetic order, or give one to a crystal that really has none."], "caution": "The crystal's structure or ground state is in some doubt; see the notes after the results.", "structure": {"cell": {"a": 7.285, "b": 6.731, "c": 8.269, "alpha": 106.44, "beta": 90.39, "gamma": 89.8}, "sites": [["Rb", "1a", 0, 0, 0], ["Sn", "2i", 0.4408, 0.4802, 0.7366], ["V", "1g", 0, 0.5, 0.5], ["Br", "2i", 0.0648, 0.3901, 0.7738], ["Br", "2i", 0.2446, 0.2485, 0.352], ["Br", "2i", 0.2404, 0.7823, 0.5976], ["Br", "2i", 0.5734, 0.2294, 0.9578]], "relaxed_in": "r²SCAN+U+rVV10 (U = 1 eV on V)", "starting_structure": "a calculated one from the Alexandria database"}, "values": {"refractive_index_at_long_wavelengths": 2.11, "electronic_permittivity": 4.46, "refractive_index_at_589_nm": 2.11, "refractive_index_at_589_nm_by_polarisation": {"at 15° from a": 2.15, "at 37° from b": 2.15, "at 24° from c": 2.2}, "birefringence_at_long_wavelengths": 0.16, "birefringence_at_589_nm": 0.052, "abbe_number": null, "onset_of_direct_absorption_at_1_per_μm_eV": 1.93, "onset_above_band_gap_eV": 0.13, "onset_of_direct_absorption_at_10_per_μm_eV": 4.42, "direct_absorption_at_589_nm_per_μm": 9.5, "efficiency_of_an_ideal_solar_cell_0.5_μm_thick_by_direct_absorption_percent": 19.0}, "ground_state": {"method": "r²SCAN+U+rVV10", "program": "dft", "energy_above_hull_meV_per_atom": 40, "magnetic_order": "ferromagnetic", "kind_of_order_is_decided_in_this_method": false}, "notes_on_the_results": {"notes": ["Every transition is moved up by 0.86 eV, which makes the least direct gap 1.93 eV, as in HSE06. The band gap in HSE06 is 1.80 eV, and without phonons nothing is absorbed between the two.", "The transition across r²SCAN+U+rVV10's least direct gap, at a point near k = (0.44, 0.27, −0.41), is weak: its Kane energy 2|p|²/m is 0.16 eV, as a mean over polarisations. The first transition at that point whose mean Kane energy is 1 eV or more lies 2.67 eV higher.", "Some polarisation reaches 1 per μm at 1.93 eV, and each has done so by 2.43 eV. But they don't all reach it at once until 2.97 eV.", "Up to 9 eV, the mean ε₂, smoothed by 0.1 eV, has peaks of 1.6 at 2.1 eV, 0.98 at 3.4 eV and 7.8 at 5.8 eV.", "Light of 589 nm lies above the direct gap, so the index there is the real part of a complex one, which we haven't tested and which can change fast with the wavelength. The mean index doesn't rise from 656 nm to 486, where it is 2.45 and 2.12, so it has no Abbe number.", "Sunlight (AM1.5G) offers 19.6 mA/cm² above the band gap of 1.80 eV, of which a film 500 nm thick on a mirror, with no reflection at its front, absorbs 13.8 by direct transitions. With only the radiative loss of a perfect absorber with that gap, a film's efficiency would be 19.0%.", "The remaining notes are on the crystal's structure and ground state.", "The crystal's relaxation moved far from the starting structure.", "The magnetic order is undecided, since the lowest states are too close to rank with confidence.", "The gap depends on the order: in r²SCAN+U+rVV10 and on the same k-points, another state, with opposed spins and no net moment, has a gap that is 0.06 eV wider."]}, "run_times": {"this_property": ["HSE06 single point with band energies (12 atoms, 3×3×3 k-mesh, bands at 10 k-points, spin-polarised): 2.0 min on 16 vCPUs (Intel Xeon).", "r²SCAN+U+rVV10 single point with independent-particle optics (12 atoms, 120 k-points, 60-point k-mesh for the optics, 127 bands, k·p interpolation between the k-points, spin-polarised): 74 s on 16 vCPUs (Intel Xeon).", "r²SCAN+U+rVV10 single point with independent-particle optics (12 atoms, 120 k-points, 1 k-point for the optics, 25 empty bands, spin-polarised): 2.2 min on 16 vCPUs (Intel Xeon).", "Together these used 87 vCPU-minutes."]}}